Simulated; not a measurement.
{"formula": "CoSn4", "space_group": "P4/mmm", "property": "Bader charges", "method": {"name": "r²SCAN, with Bader's analysis of the density", "program": "our DFT code", "known_error": "In our tests on over 100 crystals, our DFT code's and VASP's mean charges of an element differed by 0.01 e in the median, and by about 0.3 e at most, in perchlorates, where our DFT code's match a calculation with all the electrons."}, "notes": ["A Bader charge is not an oxidation state: in a salt it's usually smaller, and in an alloy it also counts how the atoms share the space.", "Our own script averages the atoms' charges, and gives any maximum of the density on a bond between two like atoms of a non-metal or metalloid to those atoms.", "Electrons between the atoms, as in an electride, count as an atom's unless the density has a maximum there.", "The values leave out spin–orbit coupling.", "The remaining notes are on the crystal's structure and ground state.", "r²SCAN puts the magnetic metals Cr, Fe and Co too low in energy beside many of their compounds, so one that has been made can seem unstable, most of all where that element is among its competing phases. r²SCAN puts grey tin, the reference for Sn, about 0.1 eV per atom too far below white tin, the metal (against the real difference in Mehl et al., arXiv:2010.07168). So a metal's formation energy can be about 0.1 eV too high for each Sn atom, as our fit to measured intermetallics also finds, with a wide scatter. That changes its energy above the hull only where elemental Sn is a competing phase.", "r²SCAN can give a metal moments that are too large, or that the real one lacks, and can choose the wrong order."], "caution": "The crystal's structure or ground state is in some doubt; see the notes after the results.", "values": {"mean_charges_e": {"Co": -0.34, "Sn": 0.09}, "mean_basin_volumes_Å3": {"Co": 14.5, "Sn": 25.4}}, "structure": {"cell": {"a": 4.381, "c": 6.04}, "sites": [["Co", "1a", 0, 0, 0], ["Sn", "4i", 0, 0.5, 0.2557]], "relaxed_in": "r²SCAN", "starting_structure": "a calculated one from the Alexandria database"}, "ground_state": {"method": "r²SCAN", "program": "our DFT code", "energy_above_hull_meV_per_atom": 90, "magnetic_order": "antiferromagnetic"}, "notes_on_the_results": {"notes": ["The remaining notes are on the crystal's structure and ground state.", "The crystal's relaxation moved far from the starting structure.", "The crystal's relaxation began in space group P4/nbm with 10 atoms in the primitive cell, and ended within 0.03 Å of the higher symmetry of space group P4/mmm."]}, "run_times": {"this_property": ["Our DFT code, r²SCAN single point with Bader charges (20 atoms, 196 k-points, spin-polarised): 44 s on 16 vCPUs (AMD EPYC)."]}}